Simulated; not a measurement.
{"formula": "TiSb3(PO4)6", "space_group": "R3", "property": "electric field gradients and quadrupole couplings", "method": {"name": "r²SCAN+U (U = 1.4 eV on Ti)", "program": "dft", "known_error": "In our tests on 74 crystals, none a known magnet or with a U, 83 quadrupole couplings lay typically 10% from the measured ones, but small ones can be far off, and in four salts with nearly degenerate d orbitals Fe's Mössbauer splittings were mostly 1.6 to 3 times too large."}, "notes": ["The gradients are for atoms at rest. Vzz is the tensor's principal value of largest size. A coupling is the size of eQVzz/h, for the isotope's tabulated quadrupole moment Q (Stone, IAEA, INDC(NDS)-0833, 2021). A site's number counts its element's sites in the structure's order.", "Spin–orbit coupling is left out, which can move the gradients at and beside Sb. In our tests it moved some heavy elements' by next to nothing, and Bi's in Bi₂Se₃ by over half.", "The gradients are those of the magnetic state, whose order, uneven filling of the orbitals or slight distortion can give a site a gradient or an asymmetry that the structure's symmetry forbids. Where it makes a site's atoms differ, the largest is given. An NQR line leaves out the hyperfine field of that order, which would split it.", "The remaining notes are on the crystal's structure and ground state.", "r²SCAN+U can choose the wrong magnetic order, or give one to a crystal that really has none."], "caution": "Some of these results are doubtful; see the notes after them.", "structure": {"cell": {"a": 8.339, "c": 22.814}, "sites": [["Ti", "3a", 0, 0, -0.0005], ["Sb", "3a", 0, 0, 0.2038], ["Sb", "3a", 0, 0, 0.5068], ["Sb", "3a", 0, 0, 0.7146], ["P", "9b", 0.0007, 0.7108, 0.6053], ["P", "9b", 0.0073, 0.2917, 0.1067], ["O", "9b", 0.0193, 0.8258, 0.9489], ["O", "9b", 0.0161, 0.2001, 0.0503], ["O", "9b", 0.0731, 0.8562, 0.2526], ["O", "9b", 0.0838, 0.8622, 0.5567], ["O", "9b", 0.1531, 0.7054, 0.3282], ["O", "9b", 0.1598, 0.4484, 0.4363], ["O", "9b", 0.1887, 0.4448, 0.8229], ["O", "9b", 0.2067, 0.4445, 0.1238]], "relaxed_in": "r²SCAN+U (U = 1.4 eV on Ti)", "starting_structure": "a calculated one from the Alexandria database"}, "values": {"sites": {"Ti": {"Vzz_1e21_V_per_m2": -1.2, "asymmetry": 0.0, "isotope": "49Ti", "quadrupole_coupling_size_MHz": 7.15, "highest_NQR_line_MHz": 1.53}, "Sb1": {"Vzz_1e21_V_per_m2": 0.89, "asymmetry": 0.04, "Vzz_axis": "along c", "isotope": "121Sb", "quadrupole_coupling_size_MHz": 11.7, "highest_NQR_line_MHz": 3.5}, "Sb2": {"Vzz_1e21_V_per_m2": -0.88, "asymmetry": 0.0, "Vzz_axis": "along c", "isotope": "121Sb", "quadrupole_coupling_size_MHz": 11.5, "highest_NQR_line_MHz": 3.45}, "Sb3": {"Vzz_1e21_V_per_m2": -1.96, "asymmetry": 0.0, "Vzz_axis": "along c", "isotope": "121Sb", "quadrupole_coupling_size_MHz": 25.8, "highest_NQR_line_MHz": 7.73}, "P1": {"Vzz_1e21_V_per_m2": 2.05, "asymmetry": 0.7}, "P2": {"Vzz_1e21_V_per_m2": -2.26, "asymmetry": 0.92}, "O1": {"Vzz_1e21_V_per_m2": 9.76, "asymmetry": 0.2, "isotope": "17O", "quadrupole_coupling_size_MHz": 6.04, "highest_NQR_line_MHz": 1.8}, "O2": {"Vzz_1e21_V_per_m2": 10.2, "asymmetry": 0.16, "isotope": "17O", "quadrupole_coupling_size_MHz": 6.3, "highest_NQR_line_MHz": 1.88}, "O3": {"Vzz_1e21_V_per_m2": 14.1, "asymmetry": 0.17, "isotope": "17O", "quadrupole_coupling_size_MHz": 8.73, "highest_NQR_line_MHz": 2.6}, "O4": {"Vzz_1e21_V_per_m2": 13.1, "asymmetry": 0.37, "isotope": "17O", "quadrupole_coupling_size_MHz": 8.14, "highest_NQR_line_MHz": 2.38}, "O5": {"Vzz_1e21_V_per_m2": 11.8, "asymmetry": 0.14, "isotope": "17O", "quadrupole_coupling_size_MHz": 7.33, "highest_NQR_line_MHz": 2.19}, "O6": {"Vzz_1e21_V_per_m2": 10.9, "asymmetry": 0.58, "isotope": "17O", "quadrupole_coupling_size_MHz": 6.73, "highest_NQR_line_MHz": 1.91}, "O7": {"Vzz_1e21_V_per_m2": 12.5, "asymmetry": 0.41, "isotope": "17O", "quadrupole_coupling_size_MHz": 7.75, "highest_NQR_line_MHz": 2.25}, "O8": {"Vzz_1e21_V_per_m2": 13.8, "asymmetry": 0.33, "isotope": "17O", "quadrupole_coupling_size_MHz": 8.53, "highest_NQR_line_MHz": 2.51}}}, "ground_state": {"method": "r²SCAN+U", "program": "dft", "energy_above_hull_meV_per_atom": 20, "magnetic_order": "antiferromagnetic", "kind_of_order_is_decided_in_this_method": false}, "notes_on_the_results": {"notes": ["By Löwdin's projections, Sb1's p orbital along the axis of Vzz holds 0.55 electrons, and the two across it 0.55 each on average; Sb2's p orbital along the axis of Vzz holds 0.55 electrons, and the two across it 0.55 each on average; Sb3's p orbital along the axis of Vzz holds 0.52 electrons, and the two across it 0.51 each on average. These counts move charge from anions to cations, so they compare only between sites with like neighbours, and to about 0.03 electron. In our tests an imbalance of under 0.2 electron followed the gradient poorly.", "Where the asymmetry is near 1, Vzz's sign and axis say little.", "The remaining notes are on the crystal's structure and ground state.", "Started from a learned potential's guess instead, DFT relaxes the crystal into another form, with space group R3 and 13.22 Å³ per atom, which is 4 meV per atom lower.", "Where a spin is spread over several atoms, as here, the gap in r²SCAN+U was mostly from a tenth to nearly all of HSE06's in our tests."]}, "run_times": {"this_property": ["r²SCAN+U single point with electric field gradients (68 atoms, 54 k-points, spin-polarised): 10 min on 16 vCPUs (AMD EPYC).", "r²SCAN+U single point (68 atoms, 54 k-points, spin-polarised): 11 min on 16 vCPUs (AMD EPYC).", "Together these used 5.6 vCPU-hours."]}}